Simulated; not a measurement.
{"formula": "Co2CrO5", "space_group": "C2/c", "property": "band gap and magnetic moments under pressure", "method": {"name": "r²SCAN+U (U = 2.3 eV on Co and 1 eV on Cr), from cells of slightly less and more volume with the shape and atoms relaxed, at 0 K", "program": "dft", "known_error": "In our tests of r²SCAN on nine mostly stiff crystals without moments, the gap's dE/d ln V was on average 1.0 eV from the measured one and its dE/dP 7 meV per GPa, though a soft crystal's error per GPa can be many times that, and those tests say nothing of a magnet's slopes."}, "notes": ["The remaining notes are on the crystal's structure and ground state.", "r²SCAN+U can choose the wrong magnetic order, or give one to a crystal that really has none."], "caution": "Some of these results are doubtful; see the notes after them.", "structure": {"cell": {"a": 9.284, "b": 4.89, "c": 6.881, "beta": 111.79}, "sites": [["Co", "8f", 0.12, 0.4926, 0.2079], ["Cr", "4a", 0, 0, 0], ["O", "4e", 0, 0.7996, 0.25], ["O", "8f", 0.0852, 0.3453, 0.4439], ["O", "8f", 0.1882, 0.1522, 0.153]], "relaxed_in": "r²SCAN+U (U = 2.3 eV on Co and 1 eV on Cr)", "starting_structure": "a calculated one from the Open Quantum Materials Database"}, "values": {"gap_slope_with_pressure_meV_per_GPa": -1.3, "gap_slope_with_log_volume_eV": 0.28, "least_direct_gap_slope_with_log_volume_eV": 0.28, "log_moment_slope_with_log_volume": 3.2, "hydrostatic_bulk_modulus_GPa": 211}, "ground_state": {"method": "r²SCAN+U", "program": "dft", "energy_above_hull_meV_per_atom": 96, "band_gap_eV": 0.65, "magnetic_order": "antiferromagnetic"}, "notes_on_the_results": {"notes": ["With 2% less and more volume (steps of 0.02 in ln V), and the shape and atoms relaxed, in the same magnetic order, the pressure changes by +4.50 and −3.96 GPa, which is a bulk modulus of 211 GPa. Each 1% of volume changes a by 0.43%, b by 0.28% and c by 0.35%, and the angles too.", "The r²SCAN+U gap changes by −3 meV when squeezed and by +8 meV when stretched, so dE/d ln V is 0.28 eV and dE/dP is −1.3 meV per GPa. The two sides differ, so that slope is rough.", "The gap stays direct, so the least direct gap has nearly the same slope.", "The integral of the spin density's size, which is 0.42 μB per atom, changes by −5.67% when squeezed and by +7.14% when stretched, so d ln m/d ln V is 3.20.", "A slope of under 1 eV in the volume is within the method's error, so even its sign is unsure.", "The remaining notes are on the crystal's structure and ground state.", "In our tests on oxides of tetravalent or pentavalent Cr, so narrow a gap in r²SCAN with a U was typically a quarter of HSE06's. So it may be several times too narrow, though the only one that we could set against measurement was too wide."]}, "run_times": {"this_property": ["r²SCAN+U relaxation in a fixed cell, 9 runs (32 atoms, 140 k-points, spin-polarised): from 68 s (1 step) to 3.7 min (4 steps) on 16 vCPUs (AMD EPYC), summing to 26 min.", "r²SCAN+U single point with band energies, 3 runs (32 atoms, 140 k-points, bands at 68 k-points, spin-polarised): 44 to 72 s each on 16 vCPUs (AMD EPYC), summing to 2.9 min.", "Together these used 7.6 vCPU-hours."]}}